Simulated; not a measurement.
{"formula": "K2AlF5·H2O", "space_group": "Cmcm", "property": "point defect", "of": {"defect": "O on F's site", "site": ["F", "4c", 0, 0.0016, 0.25]}, "method": {"name": "r²SCAN supercell at one k-point, searched from several starting structures in PBEsol, corrected for its size, and set against HSE06's band edges", "program": "VASP 6.6.1, with our DFT code for the band edges and the permittivity, and pydefect 0.10.1 for the correction"}, "notes": ["Only the nearest neighbours are listed, so longer bonds may be left out.", "The remaining notes are on the crystal's structure and ground state.", "The gap in r²SCAN is typically 20 to 30% too narrow, by our tests."], "caution": "Some of these results are doubtful; see the notes after them.", "structure": {"cell": {"a": 9.045, "b": 7.992, "c": 7.489}, "sites": [["K", "8g", 0.2161, 0.2809, 0.25], ["Al", "4a", 0, 0, 0], ["O", "4c", 0, 0.5315, 0.25], ["H", "8f", 0, 0.3938, 0.6474], ["F", "4c", 0, 0.0016, 0.25], ["F", "8e", 0.1967, 0, 0], ["F", "8f", 0, 0.2238, 0.5]], "relaxed_in": "r²SCAN", "starting_structure": "a measured one from the Crystallography Open Database"}, "values": {"stable_charges": null, "transition_levels": null, "formation_energy_with_fermi_level_at_valence_band_top_eV": null, "formation_energy_with_fermi_level_in_mid_gap_eV": null}, "ground_state": {"method": "r²SCAN", "program": "our DFT code", "energy_above_hull_meV_per_atom": 0, "magnetic_order": "none"}, "notes_on_the_results": {"notes": ["Charges from +1 to −1 were calculated, in a supercell of 88 atoms whose images lie 11.0 Å apart. There, at one mean-value k-point, away from Γ, VASP relaxed 13 defect structures with PBEsol, and then, with r²SCAN, the best at each charge that the defect held. A relaxation stops, often at its first step in the second functional, once it is predicted to gain under 4 meV more in the first or 8 meV in the second, and that gain is counted. One that runs out of steps may have up to 50 meV left. The size correction (after Kumagai and Oba) uses a static permittivity of 5.5 to 6.1 by axis. Of three sites it is on the one that is lowest at a charge of −1, by 0.81 and 1.41 eV in PBEsol. Its other charges were started only there, and on another site its levels may differ.", "The band edges are HSE06's, by our DFT code, 8.4 eV apart. Aligned by the mean electrostatic potential, HSE06's valence-band top lies 0.98 eV below r²SCAN's, and its conduction-band bottom 0.27 eV above r²SCAN's, whose gap is 7.11 eV with the supercell's settings. Unless it is said below, a deep level stays put while those edges move, so its depth changes by that edge's shift.", "The defect's levels aren't settled, since at a charge of +1 a run didn't finish or didn't settle.", "The study goes on without counting those runs of the defect, so none of the numbers below is settled. As the Fermi level rises through the gap, the defect's charge goes from +1 to 0, then −1. (+1/0) lies 0.20 eV above the valence-band top and 8.15 eV below the conduction-band bottom. (0/−1) lies 3.04 eV above the valence-band top and 5.32 eV below the conduction-band bottom. A missing state could only deepen the acceptor level.", "At a charge of −1, it has 2 Al at 1.75 Å, where F had 2 Al at 1.87 Å. At a charge of 0, with one unpaired electron and 84% of the atoms' spin on one O, it has 2 Al at 1.89 Å, where F had 2 Al at 1.87 Å. At a charge of +1, it has 1 F at 1.56 Å and 2 Al at 1.92 to 2.00 Å, where F had 2 Al at 1.87 Å, and one F atom has moved 1.1 Å towards the defect's site.", "Formation energy, not settled: 0.60 eV with the Fermi level in mid-gap (1.54 eV at the valence-band top and −3.58 eV at the conduction-band bottom), under the conditions of growth that favour the defect most, with chemical potentials, counted from the elements at 0 K, of −1.10 eV for O and −3.06 eV for F, in equilibrium with O₂ gas at 1000 K and 1 bar, solid H₂O from the Materials Project, solid K₃AlF₆ from the Materials Project and solid Al(OH)₃ from the Materials Project. Under the conditions that favour it least, it costs 0.86 eV more. Where the energy is below zero, the defect would form until it had moved the Fermi level.", "At a charge of 0 the defect can capture an electron from the conduction-band bottom, which frees 5.32 eV. Its luminescence isn't settled, since its levels aren't, so these numbers are only for information. The atoms then move, by 3.3 amu^½ Å in mass-weighted distance, and give 2.23 eV to phonons, so the emission peaks at 3.08 eV. Of that relaxation, 0.71 eV is the correction for the cell's size, mostly for the ions' polarisation beyond it. The motion and its forces are only those within the cell. By the forces that set off that motion, the phonons' mean energy is 64 meV, and so the Huang–Rhys factor is 35. That makes the band 0.89 eV wide at half its height in the cold, and 0.97 eV at 300 K. The two states' parabolas cross 1.1 eV up, which is the classical barrier to capture without light. Any error in HSE06's gap passes into these energies.", "At a charge of +1 at least one starting structure didn't settle, or rearranged the whole cell, and is left out. (+1/0) lies inside r²SCAN's own valence band, and is in the gap only if it really stays put while that edge moves to HSE06's."], "on_the_method": {"known_error": "This sort of defect wasn't checked systematically, but donors' levels deeper than 0.1 eV were 0.4 eV from measured ones on average, and anion vacancies' 0.6 eV; formation energies were 0.5 eV off for Schottky and Frenkel pairs, nearly all in halides, and a like calculation of neutral oxygen vacancies was 0.8 eV off."}}, "run_times": {"this_property": ["Our DFT code, r²SCAN single point (22 atoms, 36 k-points): 26 s on 4 vCPUs (Intel Xeon).", "Our DFT code, HSE06 single point (22 atoms, 3×3×3 k-mesh): 17 s on 16 vCPUs (AMD EPYC).", "Our DFT code, r²SCAN single point with band energies (22 atoms, 64 k-points, bands at 4 k-points): 22 s on 4 vCPUs (Intel Xeon).", "Our DFT code, r²SCAN DFPT Γ-point phonons, permittivity and Born charges with their ground state (22 atoms, 36 k-points, further k-points of its own for the field's response): 30 s on 16 vCPUs (AMD EPYC).", "pydefect, finite-size charge corrections, 12 runs: 2 to 4 s each on 4 vCPUs, summing to 31 s.", "Its runs, timed or not, include those on the perfect crystal, and any on an element, but not those behind its hull of competing phases."]}}